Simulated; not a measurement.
{"material": "amorphous Si₁₅Ge₆Se₅₄Te₂₅", "nominal_atomic_percent": {"Ge": 6.0, "Se": 54.0, "Si": 15.0, "Te": 25.0}, "how_its_cells_were_made": "A learned potential (a NEP) cooled 6 melts of about 100 atoms (starting temperature 1200 K) at 0.7 K/ps, under 0.3 GPa, and another, PET-MAD, annealed them. VASP, in r²SCAN+rVV10 without spin, then relaxed each glass's atoms and volume at 0 K. The melts were cooled under a load, which was chosen to bring six trial glasses near their measured densities. So fast a quench leaves more disorder than a real glass has, and the composition may really crystallise or unmix.", "cell": "Number 6 of 6. One cell's values scatter about the glass's.", "atoms_in_the_cell": {"Ge": 6, "Se": 54, "Si": 15, "Te": 25}, "structure": {"method": "A learned potential's quench, last relaxed in r²SCAN+rVV10 by our DFT code.", "cubic_cell_side_angstrom": 14.929, "positions_angstrom": {"Ge": [[5.63, 8.13, 4.9], [8.79, 9.19, 11.71], [3.01, 7.56, 0.67], [9.32, 6.49, 10.49], [9.44, 0.41, 7.96], [4.18, 11.06, 12.55]], "Se": [[10.04, 10.86, 6.82], [0.56, 2.86, 13.2], [7.54, 7.15, 11.89], [12.26, 4.66, 1.54], [5.1, 11.48, 14.72], [1.81, 6.38, 13.91], [6.57, 6.23, 3.89], [14.2, 11.36, 6.7], [3.74, 4.27, 5.89], [1.99, 2.65, 9.51], [1.5, 14.0, 5.76], [7.68, 12.58, 4.52], [12.14, 2.47, 8.09], [1.89, 10.26, 4.8], [10.36, 14.52, 5.89], [5.07, 3.87, 1.42], [4.37, 5.51, 9.49], [2.17, 12.21, 11.93], [3.89, 8.75, 12.06], [3.82, 7.85, 6.43], [10.88, 2.44, 4.25], [14.67, 5.41, 7.24], [4.81, 0.62, 6.52], [5.38, 7.49, 0.47], [0.48, 12.44, 2.41], [2.17, 9.95, 8.64], [10.9, 8.19, 11.17], [8.41, 6.76, 8.37], [13.34, 9.52, 2.36], [0.1, 9.0, 11.77], [3.34, 1.73, 3.51], [6.04, 11.88, 11.35], [14.6, 1.53, 1.81], [2.89, 6.54, 2.8], [7.4, 9.09, 6.15], [7.53, 2.34, 13.38], [7.0, 2.76, 4.61], [10.54, 11.33, 9.07], [10.46, 1.45, 0.64], [3.99, 3.78, 12.68], [4.88, 11.65, 6.85], [7.76, 13.68, 8.19], [4.75, 0.21, 13.64], [8.24, 13.64, 14.1], [8.39, 2.52, 7.83], [6.9, 0.67, 1.86], [8.63, 4.25, 1.6], [10.17, 4.26, 10.66], [5.56, 1.85, 10.2], [5.34, 9.94, 3.37], [1.99, 9.68, 0.21], [4.05, 13.12, 3.49], [8.61, 10.26, 13.83], [8.4, 10.84, 10.03]], "Si": [[5.06, 6.03, 2.2], [3.26, 10.05, 6.68], [3.43, 14.84, 4.86], [6.32, 10.88, 5.21], [6.84, 0.48, 14.51], [1.97, 12.44, 4.15], [3.93, 3.46, 10.4], [10.61, 3.15, 2.13], [6.98, 11.84, 13.46], [5.46, 2.05, 12.48], [4.78, 2.43, 5.12], [6.93, 2.9, 2.33], [1.87, 8.52, 13.13], [8.93, 12.83, 6.42], [10.24, 3.75, 8.4]], "Te": [[2.46, 12.5, 9.41], [11.83, 13.31, 14.06], [2.25, 0.41, 10.82], [12.98, 13.22, 7.98], [11.34, 0.61, 9.73], [12.59, 4.16, 5.34], [12.99, 3.03, 13.49], [10.11, 7.73, 1.3], [12.8, 9.4, 14.82], [10.43, 5.75, 6.9], [13.67, 12.55, 10.61], [1.29, 14.53, 1.21], [1.32, 3.07, 0.75], [13.17, 9.14, 7.51], [14.08, 11.78, 14.09], [14.54, 0.0, 11.69], [11.4, 14.16, 1.74], [11.58, 6.34, 3.37], [5.7, 4.94, 7.42], [12.68, 5.71, 13.07], [11.76, 11.27, 3.23], [14.68, 7.46, 5.9], [9.33, 9.87, 2.73], [13.25, 5.64, 10.37], [0.72, 7.0, 10.27]]}}, "density": {"method": "The volume that VASP's r²SCAN+rVV10 gave after the learned potential's quench.", "known_error": "It was about 4% under the measured density in 32 chalcogenide glasses and films.", "g_per_cm3": 4.15}, "thermal_conductivity": {"method": "Calculated by the harmonic theory of Allen and Feldman, in r²SCAN+rVV10 without spin, by our plane-wave PAW DFT code. That relaxed the cell's atoms again at its volume, to 0.003 eV/Å, and found its force constants by perturbation theory, at 300 eV and Γ. They were interpolated to 4×4×4 wavevectors. The long-ranged forces of the Born charges are left out in this cell, where the filled and empty levels at that k-point, which may be a defect's, lie within 0.5 eV, and the levels there are smeared by 0.05 eV. A mode's diffusivity sums its couplings to the others by the heat flux, and we gave that sum's delta function a Gaussian's standard deviation of 0.38 meV, which is four spacings of the lower half of the modes. The modes have Bose–Einstein statistics, and the structure is frozen at every temperature. Anharmonicity, the long free paths of sound waves, any electrons' heat and a film's interfaces are left out.", "known_error": "It usually reads low, and it failed its check on changes. For about 35 chalcogenide glasses and films at room temperature, it gave a median of about 0.75 of the measured value, and 0.6 to 1.15 for eight in ten. Most bulk selenides read about 0.7, as did Ge₂Sb₂Te₅, the best-measured film, while one laboratory's films and two Te-rich glasses mostly read high. It followed the changes among bulk Ge–Ga–Se glasses, but among like tellurides it did worse than assuming none. Other temperatures are unchecked, and many such glasses soften or crystallise below 600 K.", "at_300_k_w_per_m_k": 0.111, "along_x_y_and_z_at_300_k_w_per_m_k": [0.0866, 0.141, 0.104], "by_temperature_w_per_m_k": {"100 K": 0.102, "150 K": 0.106, "200 K": 0.109, "250 K": 0.11, "300 K": 0.111, "400 K": 0.112, "500 K": 0.112, "600 K": 0.112}}, "run_times": ["r²SCAN+rVV10 relaxation, perturbation theory and Allen–Feldman sums in our DFT code (100 atoms): 1,106 s on 16 vCPUs (AMD EPYC)."]}